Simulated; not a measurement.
{"layers_of": "tmeda", "formula": "C6H16N2", "series": "Only the coverage changes.", "abbreviations": {"tmeda": "tetramethylethylenediamine, C6H16N2"}, "face": "NiAl(100)", "about": "Part of a network of reactions for the thermal atomic layer deposition of NiAl on itself. The slab was cut from the crystal at rev-vdW-DF2's lattice (a = 2.881 Å), and is 8.6 Å thick, with its lowest 57% of atoms held and Al outermost. In rev-vdW-DF2 its surface energy is 26% above that of the lowest face that was tried, (110), at chemical potentials midway between those of the film's equilibria with its two neighbouring solids. In rev-vdW-DF2's tests of this slab with Cl, CO and an adatom, a finer k-mesh than the energies' moved an energy of adsorption by up to 0.02 eV (1.4%), a wider cell (where the site was the same) by 0.007 eV (0.4%), and more held layers by 0.03 eV (1.9%), where the percentages are of those energies' mean size.", "method": "Plane-wave PAW DFT in our DFT code. rev-vdW-DF2 made the structures and vibrations, from starts that learned potentials proposed, and r²SCAN+rVV10, optB88-vdW and RPBE are single points on those structures. optB88-vdW is close kin to rev-vdW-DF2, so their agreement shows little. RPBE has no dispersion, so it binds large fragments too weakly, to the slab and to each other. A star marks what is adsorbed. Energies are electronic, with no zero-point energy unless they say so. PET-MAD ran with D3 dispersion. The slab is Al72Ni54, with its lowest 72 atoms held, in a cell of 1.49 nm² by 30 Å, with a dipole correction. Its k-mesh is 2×2 shifted for structures and 3×3 shifted for energies, which are extrapolated from a Gaussian smearing of 0.2 eV. Each energy had a search for lower electronic states. rev-vdW-DF2's also tested for a magnet, and the other methods have spin only where it found one. Each layer is the lowest that was found with every copy whole and touching the slab, and with no atom of the slab over about 1.8 Å from its site. It has to repeat with the cell, so an order that doesn't fit is missed. Copies may not come within bonding distance, of about 1.25 single bonds, except by metal, Si or B atoms, or as bare P. Nothing here tests a layer against breaking up, or against a compound of the film. The cell holds only a few copies, and some counts can't pack evenly in it. So where the binding jumps, and by how much, depends on the cell as well as on the ligand. ", "known_errors": ["Against 9 binding energies of H, O and small molecules on Ru, Rh and Ir, derived from measurements, the mean absolute error was 0.33 eV (29% of the mean size) in rev-vdW-DF2, 0.49 (43%) in r²SCAN+rVV10, 0.33 (29%) in optB88-vdW and 0.29 (25%) in RPBE. In rev-vdW-DF2, all of them were too strong. RPBE's error is mostly that of NH₃ and two alkanes, which it binds too weakly or not at all. In rev-vdW-DF2, 7 differences between them of over 0.2 eV (0.61 on average) were 25% off, and 100% had the right sign. So rev-vdW-DF2 missed our pass mark (0.2 eV and 25%, with differences under 50% off and 85% right in sign). Trends between faces are barely tested. No measured case had a halogen, a precursor or a large ligand, or was on Mo or a compound.", "Against the 7 densest layers seen in vacuum on Ru and Rh, the mean absolute error was 0.10 of a layer (17% of the mean size) in rev-vdW-DF2, 0.14 (23%) in r²SCAN+rVV10, 0.10 (17%) in optB88-vdW and 0.08 (14%) in RPBE. Ours end where one more molecule binds by under 30 kT, partly at assumed temperatures, and Cl's and Br's were 56% and 31% too dense in rev-vdW-DF2, though slow sticking may limit the measured ones. Against 2 measured falls of binding with coverage on Ru, the mean absolute error was 0.18 eV (41% of the mean size) in rev-vdW-DF2, 0.15 (34%) in r²SCAN+rVV10, 0.18 (40%) in optB88-vdW and 0.07 (16%) in RPBE. So rev-vdW-DF2 met our pass mark (20% in the layers, and 0.2 eV and 50% in the falls). No measured case was of a large ligand, or on Mo or a compound.", "For 42 random fragments and faces, a search twice as long from another seed differed by 0.010 eV a copy on average over 216 counts (4% of their mean change with coverage), and 0.24 at worst, where no atom of the slab had moved by over 0.8 Å. Where one had, it was 0.037 eV a copy on average over 69 counts (11% of their mean change with coverage), and 0.23 at worst.", "In 54 random cases with no spin in the narrower cells, VASP's r²SCAN+rVV10 gave the changes in a copy's mean energy with coverage within 0.011 eV of this program's on average (2.4% of their mean size), and 0.05 eV at worst."], "search": "At each count the learned potential PET-MAD began 80 to 96 relaxations, of ordered and random arrangements and of changes to the lowest. Another learned potential also ranked the lowest, with short anneals. DFT relaxed up to 4 of each count, and a lower one may exist.", "reaction": "tmeda(g) → tmeda*", "how_to_read": "A further copy's energy is the mean for those added since the row before. Structures have z from the clean slab's highest atom, and leave out H. Distances between copies leave out H.", "clean_face_in_rev-vdW-DF2": {"sides_Å": [[12.22, 0.0], [0.0, 12.22]], "repeats_of_its_smallest_cell": 18, "work_function_eV": 4.24, "highest_atoms_Å": "Ni 10.19 10.19 -1.38; Ni 6.11 10.18 -1.37; Ni 8.15 8.15 -1.38; Ni 10.18 6.11 -1.38; Ni 2.04 10.18 -1.39; Ni 4.08 8.15 -1.38; Ni 6.11 6.11 -1.38; Ni 8.14 4.07 -1.38; Ni 10.18 2.04 -1.38; Ni 0.00 8.15 -1.38; Ni 2.04 6.11 -1.38; Ni 4.07 4.08 -1.38; Ni 6.11 2.04 -1.38; Ni 8.15 0.00 -1.38; Ni 0.00 4.07 -1.38; Ni 2.03 2.04 -1.38; Ni 4.07 0.00 -1.38; Ni 0.00 0.00 -1.38; Al 10.18 8.15 0.00; Al 6.11 8.15 0.00; Al 8.15 6.11 0.00; Al 10.18 4.08 0.00; Al 2.04 8.15 0.00; Al 4.08 6.11 0.00; Al 6.11 4.07 0.00; Al 8.15 2.04 0.00; Al 10.19 0.00 0.00; Al 0.00 6.11 0.00; Al 2.04 4.07 0.00; Al 4.07 2.04 0.00; Al 6.11 0.00 0.00; Al 8.15 10.18 0.00; Al 0.00 2.03 0.00; Al 2.04 0.00 0.00; Al 4.07 10.18 0.00; Al 0.00 10.18 0.00"}, "layers": [{"copies": 1, "per_nm²": 0.7, "each_further_copy_eV": {"rev-vdW-DF2": -1.81, "r²SCAN+rVV10": -1.96, "optB88-vdW": -1.89, "RPBE": -0.27, "range": "1.69 eV, 114% of their mean size (0.15 eV without RPBE)", "signs": "agree"}, "in_rev-vdW-DF2": {"copies_by_their_bonds": {"N to 1 Al (×2)": 1}, "bonds_to_the_slab_Å": {"N–Al": "2.22"}, "mean_bader_charge_e": -0.36, "work_function_eV": 2.94, "largest_move_of_a_slab_atom_Å": 0.17, "structure_Å": "C 9.00 3.08 2.84; N 8.00 2.08 2.37; C 8.36 0.78 3.01; C 6.67 2.56 2.87; C 5.55 1.52 2.87; N 4.22 2.00 2.37; C 3.22 1.00 2.84; C 3.86 3.30 3.01"}}, {"copies": 2, "per_nm²": 1.3, "each_further_copy_eV": {"rev-vdW-DF2": -1.53, "r²SCAN+rVV10": -1.68, "optB88-vdW": -1.64, "RPBE": 0.2, "range": "1.88 eV, 149% of their mean size (0.15 eV without RPBE)", "signs": "differ, but only by RPBE's"}, "mean_of_all_copies_eV": {"rev-vdW-DF2": -1.67, "r²SCAN+rVV10": -1.82, "optB88-vdW": -1.76, "RPBE": -0.03}, "in_rev-vdW-DF2": {"copies_by_their_bonds": {"N to 1 Al (×2)": 2}, "bonds_to_the_slab_Å": {"N–Al": "2.26"}, "to_the_nearest_other_copy_Å": "3.92", "mean_bader_charge_e": -0.44, "work_function_eV": 2.12, "largest_move_of_a_slab_atom_Å": 0.2, "structure_Å": "C -2.88 3.02 2.84; N -1.89 4.02 2.38; C -2.25 5.32 3.01; C -0.56 3.55 2.87; C 0.56 4.59 2.88; N 1.89 4.11 2.38; C 2.88 5.12 2.84; C 2.25 2.82 3.01; C 8.99 9.14 2.84; N 8.00 10.14 2.38; C 8.36 11.44 3.01; C 6.67 9.67 2.88; C 5.55 10.71 2.87; N 4.22 10.24 2.38; C 3.23 11.24 2.84; C 3.86 8.94 3.01"}}, {"copies": 3, "per_nm²": 2.0, "each_further_copy_eV": {"rev-vdW-DF2": -0.49, "r²SCAN+rVV10": -0.54, "optB88-vdW": -0.63, "RPBE": 1.18, "range": "1.81 eV, 255% of their mean size (0.14 eV without RPBE)", "signs": "differ, but only by RPBE's"}, "mean_of_all_copies_eV": {"rev-vdW-DF2": -1.27, "r²SCAN+rVV10": -1.39, "optB88-vdW": -1.39, "RPBE": 0.37}, "in_rev-vdW-DF2": {"copies_by_their_bonds": {"N to 1 Al (×2)": 2, "N to 1 Al": 1}, "bonds_to_the_slab_Å": {"N–Al": "2.31 to 2.33"}, "to_the_nearest_other_copy_Å": "3.15 to 3.88", "mean_bader_charge_e": -0.38, "work_function_eV": 1.86, "largest_move_of_a_slab_atom_Å": 0.16, "structure_Å": "C 1.66 5.59 5.26; N 1.35 7.01 5.35; C 0.85 7.35 6.67; C 0.41 7.43 4.32; C 0.88 7.34 2.87; N 2.03 8.18 2.43; C 3.32 7.64 2.95; C 1.90 9.56 2.95; C 7.15 11.03 2.85; N 8.13 10.02 2.41; C 9.42 10.34 3.05; C 7.62 8.70 2.88; C 8.66 7.59 2.88; N 8.15 6.27 2.40; C 9.13 5.26 2.84; C 6.86 5.94 3.03; C -0.85 3.02 2.84; N 0.16 2.04 2.40; C -0.18 0.74 3.02; C 1.48 2.52 2.89; C 2.59 1.49 2.87; N 3.91 2.01 2.40; C 4.92 1.03 2.84; C 4.23 3.30 3.04"}}, {"copies": 4, "per_nm²": 2.7, "each_further_copy_eV": {"rev-vdW-DF2": -0.95, "r²SCAN+rVV10": -0.92, "optB88-vdW": -1.28, "RPBE": -0.58, "range": "0.70 eV, 75% of their mean size (0.36 eV without RPBE)", "signs": "agree"}, "mean_of_all_copies_eV": {"rev-vdW-DF2": -1.19, "r²SCAN+rVV10": -1.27, "optB88-vdW": -1.36, "RPBE": 0.13}, "in_rev-vdW-DF2": {"copies_by_their_bonds": {"N to 1 Al": 4}, "bonds_to_the_slab_Å": {"N–Al": "2.27 to 2.28"}, "to_the_nearest_other_copy_Å": "3.62 to 3.64", "mean_bader_charge_e": -0.24, "work_function_eV": 1.88, "largest_move_of_a_slab_atom_Å": 0.24, "structure_Å": "C 9.34 11.03 2.86; N 10.14 12.19 2.41; C 9.51 13.43 2.93; C 11.55 12.09 2.90; C 11.83 12.24 4.39; N 11.31 11.19 5.26; C 11.50 11.55 6.66; C 11.92 9.89 4.98; C 2.88 5.25 2.88; N 2.07 4.10 2.41; C 2.69 2.86 2.93; C 0.66 4.21 2.89; C 0.38 4.01 4.38; N 0.91 5.01 5.29; C 0.72 4.60 6.67; C 0.34 6.33 5.06; C 8.99 4.92 2.87; N 8.19 6.09 2.41; C 8.82 7.32 2.93; C 6.78 5.98 2.90; C 6.49 6.18 4.38; N 7.02 5.16 5.29; C 6.84 5.57 6.67; C 6.43 3.85 5.06; C 3.23 11.37 2.87; N 4.04 10.21 2.41; C 3.41 8.98 2.93; C 5.45 10.33 2.89; C 5.73 10.15 4.38; N 5.20 11.18 5.27; C 5.39 10.80 6.66; C 5.80 12.49 5.02"}}, {"copies": 5, "per_nm²": 3.3, "each_further_copy_eV": {"rev-vdW-DF2": 0.85, "r²SCAN+rVV10": 0.76, "optB88-vdW": 0.56, "RPBE": 3.64, "range": "3.08 eV, 212% of their mean size (0.29 eV without RPBE)", "signs": "agree"}, "mean_of_all_copies_eV": {"rev-vdW-DF2": -0.78, "r²SCAN+rVV10": -0.87, "optB88-vdW": -0.98, "RPBE": 0.83}, "in_rev-vdW-DF2": {"copies_by_their_bonds": {"N to 1 Al": 5}, "bonds_to_the_slab_Å": {"N–Al": "2.31 to 2.47"}, "to_the_nearest_other_copy_Å": "3.31 to 3.36", "mean_bader_charge_e": -0.2, "work_function_eV": 1.65, "largest_move_of_a_slab_atom_Å": 0.29, "structure_Å": "C 4.43 13.23 5.45; N 4.61 11.79 5.47; C 4.67 11.32 6.85; C 3.52 11.12 4.76; C 3.55 11.12 3.23; N 4.43 10.14 2.56; C 5.83 10.46 2.88; C 4.16 8.76 2.98; C -0.65 3.91 5.24; N 0.79 3.70 5.36; C 1.15 3.34 6.72; C 1.26 2.69 4.41; C 1.20 3.05 2.92; N 2.10 4.13 2.43; C 3.48 3.93 2.92; C 1.65 5.46 2.91; C 10.51 9.89 2.82; N 11.90 10.17 2.41; C 12.25 11.52 2.87; C 12.78 9.11 2.97; C 13.07 9.14 4.47; N 12.01 8.70 5.38; C 11.93 7.25 5.40; C 12.24 9.21 6.72; C 7.18 5.38 2.97; N 8.15 6.41 2.55; C 9.51 6.06 3.01; C 7.75 7.72 3.10; C 8.10 8.03 4.56; N 7.58 7.12 5.58; C 8.14 7.45 6.88; C 6.12 7.13 5.66; C 9.13 2.67 3.05; N 8.13 1.72 2.57; C 6.78 2.09 3.02; C 8.48 0.37 3.08; C 8.11 0.04 4.53; N 8.82 0.78 5.58; C 10.21 0.38 5.67; C 8.17 0.60 6.87"}}], "denser_layers": "With 6 copies DFT's relaxations left no such layer: a copy rose out of contact with the slab (4 starts). Beyond 4 in the cell further copies are unbound against tmeda(g) in every method, so those rows are forced packings. A real layer may saturate well before that.", "unevenness": "In rev-vdW-DF2 these counts lie above patches of a thinner and a denser layer: 3 (0.23 eV a cell). Either the copies gather into islands, or the cell or the search missed a lower arrangement.", "lower_structures": ["In rev-vdW-DF2, with 5 in the cell, a start in which a copy rose out of contact with the slab ended 1.12 eV a cell lower, so that layer is at best metastable."], "whether_the_methods_agree_on_further_copies": {"margin_eV": 0.05, "on_each_member's_sign": {"agree": 3, "disagree": 2}, "on_each_pair's_order": {"agree": 8, "disagree": 2}}, "run_times": ["a search for a fragment's layers with the learned potential PET-MAD (318 atoms): 8,465 s on 16 vCPUs (Intel Xeon).", "anneals by molecular dynamics, and relaxations with a learned potential, and not DFT, 6 runs (150 to 270 atoms): 131 to 157 s each on one shared H100.", "relaxations with a learned potential, and not DFT, 6 runs (150 to 270 atoms): 2 to 6 s each on one shared H100.", "rev-vdW-DF2 relaxation of a slab in our DFT code, 24 runs (126 to 270 atoms): 69 to 1,169 s each on 16 vCPUs (AMD EPYC, Intel Xeon).", "rev-vdW-DF2 single point on a slab in our DFT code, with a search for lower electronic states, 5 runs (126 to 198 atoms): 56 to 1,965 s each on 16 vCPUs (AMD EPYC, Intel Xeon).", "r²SCAN+rVV10 single point on a slab in our DFT code, with a search for lower electronic states, 4 runs (126 to 198 atoms): 305 to 434 s each on 16 vCPUs (AMD EPYC, Intel Xeon).", "optB88-vdW single point on a slab in our DFT code, with a search for lower electronic states, 4 runs (126 to 198 atoms): 127 to 435 s each on 16 vCPUs (AMD EPYC, Intel Xeon).", "RPBE single point on a slab in our DFT code, with a search for lower electronic states, 4 runs (126 to 198 atoms): 72 to 111 s each on 16 vCPUs (AMD EPYC).", "rev-vdW-DF2 single point on a slab in our DFT code, with a search for lower electronic states, 2 runs (222 to 246 atoms): 534 to 570 s each on 32 vCPUs (AMD EPYC).", "r²SCAN+rVV10 single point on a slab in our DFT code, with a search for lower electronic states, 2 runs (222 to 246 atoms): 188 to 296 s each on 32 vCPUs (AMD EPYC).", "optB88-vdW single point on a slab in our DFT code, with a search for lower electronic states, 2 runs (222 to 246 atoms): 66 to 90 s each on 32 vCPUs (AMD EPYC).", "RPBE single point on a slab in our DFT code, with a search for lower electronic states, 2 runs (222 to 246 atoms): 70 to 73 s each on 32 vCPUs (AMD EPYC, Intel Xeon)."]}